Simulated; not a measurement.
{"formula": "Li14MgSi4", "space_group": "I-42d", "property": "orbital make-up of the electronic states", "method": {"name": "r²SCAN, with Löwdin's projections of the states", "program": "our DFT code", "known_error": "In our tests on 61 crystals, our DFT code and VASP agreed within 0.05 eV on a centre and 1 point on a share nine times in ten, but another choice of orbitals often changes a share by 10 to 60% of itself, and typically moves a centre by 0.1 eV, or by 0.3 for an early metal's d and 0.7 for a metal's p."}, "notes": ["Our DFT code projects the states on free atoms' orbitals, made orthogonal by Löwdin's method, and our own script averages over energy, so counts and shares are approximate.", "A shell's centre is the mean energy of the middle 80% of its filled states, over all its element's atoms, and its marks are the means around their 10% and 90% points. Its count includes its share of the bonds, so a formally empty shell has one too.", "Energies are from the valence-band top, and states are counted down to −17 eV. A shell may have gaps between its marks, so its centre is a mean and needn't be a level. Weight in a distant band can pull a mark far out, and the centre too.", "The shares of the highest filled and the lowest empty state are means over any states that are degenerate with them. Those within 0.3 eV can differ, since a flatter band nearby can outweigh that state."], "caution": "Some of these results are doubtful; see the notes after them.", "values": {"filled_shells": {"Si 3p": {"electrons_per_atom": 4.3, "centre_eV": -1.43, "lower_mark_eV": -2.8, "upper_mark_eV": -0.4}}, "shares_within_0.3_eV_of_the_valence_band_top_percent": {"Si 3p": 87, "the rest": 13}, "shares_within_0.3_eV_of_the_conduction_band_bottom_percent": {"Si 3p": 16, "the rest": 84}, "shares_of_the_highest_filled_state_percent": {"Si 3p": 89, "the rest": 11}, "shares_of_the_lowest_empty_state_percent": {"Si 3p": 10, "the rest": 90}}, "structure": {"cell": {"a": 10.663, "c": 10.663}, "sites": [["Li", "8d", 0.3759, 0.25, 0.125], ["Li", "16e", 0.0378, 0.6268, 0.0185], ["Li", "16e", 0.0998, 0.6266, 0.6646], ["Li", "16e", 0.155, 0.2165, 1.0001], ["Mg", "4a", 0, 0, 0], ["Si", "16e", 0.0407, 0.704, 0.4176]], "relaxed_in": "r²SCAN", "starting_structure": "a calculated one from the Materials Project"}, "ground_state": {"method": "r²SCAN", "program": "our DFT code", "energy_above_hull_meV_per_atom": 0, "magnetic_order": "none"}, "notes_on_the_results": {"notes": ["The rest of the states lies in shells that aren't named, such as most elements' outer s, or in no orbital, as between the atoms. At the conduction-band bottom it is so large that the named shells are a poor description. Most metals' empty p shells aren't projected on, so their neighbours' counts and shares take in part of that weight.", "The remaining notes are on the crystal's structure and ground state.", "In r²SCAN, a gap as narrow as this crystal's is often half the real one, or less."]}, "run_times": {"this_property": ["Our DFT code, r²SCAN single point with density of states (38 atoms, 4×4×4 k-mesh, 8×8×8 k-mesh for the density of states): 56 s on 16 vCPUs (AMD EPYC)."]}}